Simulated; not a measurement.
{"formula": "BaSrYBiO6", "space_group": "P222", "property": "refractive index and optical absorption", "method": {"name": "r²SCAN by independent particles, moved to HSE06's gap, without excitons, local fields, phonons or spin–orbit coupling", "program": "dft", "known_error": "In our tests on 54 crystals with direct gaps over 1.2 eV, it missed the refractive index measured below the gap by 3% on average, while Abbe numbers were about a quarter too high, and absorption near the edge was often only half the measured."}, "notes": ["If p, d or f levels of Bi form a band edge, spin–orbit coupling mixes them, which can brighten a weak or forbidden transition, though not one that parity forbids.", "The onsets share the error of HSE06's gap. In our tests on 150 semiconductors to which it gave 1 to 4 eV, HSE06 missed the measured gap by 0.3 eV on average, and was up to about 1 eV too narrow in ionic ones.", "The remaining notes are on the crystal's structure and ground state.", "The gap in r²SCAN is typically 20 to 30% too narrow, by our tests."], "caution": "The crystal's structure or ground state is in some doubt; see the notes after the results.", "values": {"refractive_index_at_long_wavelengths": 1.99, "electronic_permittivity": 3.96, "refractive_index_at_589_nm": 2.04, "birefringence_at_long_wavelengths": 0.005, "birefringence_at_589_nm": 0.005, "abbe_number": 26, "onset_of_direct_absorption_at_1_per_μm_eV": 4.12, "onset_above_band_gap_eV": 0.4, "onset_of_direct_absorption_at_10_per_μm_eV": 4.5, "direct_absorption_at_589_nm_per_μm": 0, "efficiency_of_an_ideal_solar_cell_0.5_μm_thick_by_direct_absorption_percent": 0.0}, "structure": {"cell": {"a": 8.522, "b": 8.535, "c": 8.487}, "sites": [["Ba", "1a", 0, 0, 0], ["Ba", "1b", 0.5, 0, 0], ["Ba", "1c", 0, 0.5, 0], ["Ba", "1g", 0, 0.5, 0.5], ["Sr", "1d", 0, 0, 0.5], ["Sr", "1e", 0.5, 0.5, 0], ["Sr", "1f", 0.5, 0, 0.5], ["Sr", "1h", 0.5, 0.5, 0.5], ["Y", "4u", 0.2517, 0.2498, 0.7479], ["Bi", "4u", 0.2523, 0.2496, 0.253], ["O", "4u", 0.0083, 0.2681, 0.2192], ["O", "4u", 0.2096, 0.214, 0.4929], ["O", "4u", 0.239, 0.0073, 0.2174], ["O", "4u", 0.2727, 0.4923, 0.2886], ["O", "4u", 0.2906, 0.2836, 0.0092], ["O", "4u", 0.493, 0.2285, 0.2957]], "relaxed_in": "r²SCAN", "starting_structure": "a calculated one from the Materials Project"}, "ground_state": {"method": "r²SCAN", "program": "dft", "energy_above_hull_meV_per_atom": 18, "magnetic_order": "none"}, "notes_on_the_results": {"notes": ["Every transition is moved up by 1.05 eV, which makes the least direct gap 3.72 eV, as in HSE06. That is also its band gap.", "The transition across r²SCAN's least direct gap, at Γ, is forbidden or nearly so: its Kane energy 2|p|²/m is under 0.01 eV. The first transition at that point whose mean Kane energy is 1 eV or more lies 0.63 eV higher.", "Direct absorption that is under 1 per μm, but can still matter in a thick piece, begins at the least direct gap of 3.72 eV.", "The polarisations' onsets lie close together: their spread, from where one reaches 1 per μm to where all do, is 0.05 eV.", "Up to 11 eV, the mean ε₂, smoothed by 0.1 eV, has peaks of 4.3 at 4.9 eV and 6.7 at 8.2 eV.", "The remaining notes are on the crystal's structure and ground state.", "Learned potentials relaxed some other structures of this formula and put them higher, and DFT didn't calculate them, so one may still be lower."]}, "run_times": {"this_property": ["HSE06 single point with band energies (40 atoms, 3×3×3 k-mesh, bands at 7 k-points): 50 s on 32 vCPUs (AMD EPYC).", "r²SCAN single point with independent-particle optics (40 atoms, 36 k-points, 352 bands, k·p interpolation between the k-points): 90 s on 16 vCPUs (AMD EPYC).", "r²SCAN single point with independent-particle optics (40 atoms, 36 k-points, 1 k-point for the optics, 125 empty bands): 37 s on 16 vCPUs (AMD EPYC).", "Together these used 61 vCPU-minutes."]}}